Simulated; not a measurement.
{"formula": "Ca2LaCu6", "space_group": "P6/mmm", "property": "relaxed structure and formation energy", "method": {"name": "r²SCAN", "program": "dft", "known_error": "On alloys and other crystals with few anions or none in our tests, it missed measured formation enthalpies by 0.05 eV per atom and volumes by 1.5% on average. Its competing phases and elements may have used any of our builds. Put on one zero, their energies agreed within 0.13 meV per atom in nine of ten, but about one magnetic run in fifty ended in another state."}, "notes": ["A learned potential took the relaxation's first steps, and DFT finished it. No distortion of lower symmetry was looked for, except any that an order of spins or orbitals brings, so the crystal may be unstable against one.", "The hull is built from a list of measured and predicted phases of these elements, in the same method. Most of those were relaxed by a learned potential and then loosely by DFT, which in a few left the potential's cell as it was.", "In our tests the cohesive energies of 22 transition metals missed by 0.4 eV per atom on average, and a compound carries its elements' errors in proportion.", "The states at the Fermi level are averaged over about 0.1 eV.", "The formation energy is relative to fcc Ca, double hcp La and fcc Cu.", "Our list of phases has no other structure of this formula, so none was compared."], "structure": {"cell": {"a": 7.253, "c": 3.936}, "sites": [["Ca", "2c", "1/3", "2/3", 0], ["La", "1a", 0, 0, 0], ["Cu", "6k", 0.3343, 0, 0.5]], "relaxed_in": "r²SCAN", "before_relaxation": {"source": "a calculated one from the Alexandria database", "space_group": "P6/mmm", "cell": {"a": 7.396, "c": 3.853}, "sites": [["Ca", "2c", "1/3", "2/3", 0], ["La", "1a", 0, 0, 0], ["Cu", "6k", 0.3344, 0, 0.5]]}}, "values": {"formation_energy_eV_per_atom": -0.109, "energy_above_hull_meV_per_atom": 30, "cohesive_energy_eV_per_atom": 3.61, "band_gap_eV": 0.0, "states_at_fermi_level_per_eV_per_atom": 0.59, "unenhanced_sommerfeld_coefficient_mJ_per_K2_per_mol_of_atoms": 1.39, "density_g_per_cm3": 5.56, "volume_Å3_per_atom": 19.93, "magnetic_order": "none", "dimensions_of_bonding": 3, "is_polar": false, "nearest_neighbours_Å": {"Cu–Cu": 2.4, "Ca–Cu": 3.11, "La–Cu": 3.12}, "neighbours": {"Ca": "12 Cu at 3.11 Å", "La": "12 Cu at 3.12 Å and 2 La at 3.94 Å", "Cu": "3 Cu (1 at 2.40 and 2 at 2.42 Å), 4 Ca at 3.11 Å and 2 La at 3.12 Å"}, "shortest_distances_of_other_pairs_Å": {"Ca–Ca": 3.94}, "lowest_mixture_of_other_formulas": [{"formula": "CaCu5", "space_group": "P6/mmm", "share_of_atoms": 0.333, "formation_energy_eV_per_atom": -0.115, "structure_is_from": "the Materials Project"}, {"formula": "CaCu", "space_group": "P2_1/m", "share_of_atoms": 0.333, "formation_energy_eV_per_atom": -0.108, "structure_is_from": "the Materials Project"}, {"formula": "LaCu2", "space_group": "P6/mmm", "share_of_atoms": 0.333, "formation_energy_eV_per_atom": -0.195, "structure_is_from": "the Materials Project"}], "energy_above_that_mixture_meV_per_atom": 30}, "notes_on_the_results": {"notes": ["The relaxed crystal is itself among the listed phases, one from Alexandria.", "No lower state came from starting with parallel spins."]}, "run_times": {"relaxation_and_ground_state": ["The learned potential PET-MAD, first guess at the structure, which DFT may not use (9 atoms): 13 s on 4 vCPUs (AMD EPYC).", "r²SCAN single point, 5 runs (9 atoms): from 9 s (225 k-points, light settings) to 18 s (637 k-points) on 4 vCPUs (AMD EPYC), summing to 73 s.", "r²SCAN relaxation (9 atoms, 250 k-points, 5 steps): 23 s on 4 vCPUs (AMD EPYC).", "r²SCAN single point with band energies (9 atoms, 360 k-points, bands at 128 k-points): 13 s on 16 vCPUs (AMD EPYC).", "Together these used 11 vCPU-minutes."]}}